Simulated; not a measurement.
{"series": "Fluorite oxides with 1 Ca on cation sites and 1 anion vacancy, in a cell of 32 formula units, as a (001) film at 0% strain", "what_changes": "the host", "about": "These values are gathered from the members' own records, and the series may have further members that aren't given here. A pair of members is compared in the methods that have both. The methods disagree on it if two put it in opposite orders, each by more than any stated margin, and it's otherwise too close to tell if one is within that margin. Signs are counted likewise. A percentage is null where the mean size is within the margin. Agreement between methods doesn't show that they're right.", "quantities": [{"quantity": "the monoclinic (P2₁/c) phase's energy over that of the polar phase in the film's named orientation, in meV per formula unit", "methods_and_checks": ["DFT, from structures that the learned potential PET-MAD proposed. Each semilocal functional has its own relaxations, and any other method is a single point on those of r²SCAN+rVV10. A film is a bulk cell, strained from its own composition's stress-free polar phase. This phase takes its lowest orientation on that plane in r²SCAN+rVV10, while the polar one that it's set against isn't turned. The other methods mostly keep that orientation, which needn't be their lowest. The nearest checks against measurements follow, for r²SCAN+rVV10. The tetragonal phase's energy over the monoclinic's at 0 K, against the heats of that change in hot HfO2 and ZrO2: 28% too high on 2 values (mark 30%); the change is 98% off. This missed our marks. Whether the dopants with which one lab found a high remanent polarisation (Y, La, Sr, Ba, Nd, Sm and Er) favour polar over monoclinic HfO2, at 6.25%, more than those with a low one (Al, Ga, In, Mg, Co and Ni): 42 of 42 pairs go the right way. This met our marks. The order within either group wasn't tested. Which way HfO2's phases move with more Y, Sr, Ba, Mg or Ce, against experiment: 5 of 6 go the right way. This met our marks. The wrong one is Mg's."], "members": [{"member": "Hf0.5Zr0.5O2", "r²SCAN+rVV10": -26.5, "r²SCAN": -40.3, "PBEsol": -42.6, "LDA": -31.4, "HSE06": -48.9}, {"member": "HfO2", "r²SCAN+rVV10": -32.1, "r²SCAN": -46.5, "PBEsol": -47.4, "LDA": -37.3, "HSE06": -51.6}, {"member": "ZrO2", "r²SCAN+rVV10": -24.1, "r²SCAN": -37.5, "PBEsol": -40.7, "LDA": -28.7, "HSE06": -47.7}], "agreement": {"margin": 2.0, "all methods": {"on_each_member's_sign": {"agree": 3, "disagree": 0}, "on_each_pair's_order": {"agree": 2, "disagree": 0, "too_close_to_tell": 1}}, "r²SCAN against r²SCAN+rVV10": {"on_each_member's_sign": {"agree": 3, "disagree": 0}, "on_each_pair's_order": {"agree": 3, "disagree": 0}, "mean_difference": -13.9, "mean_absolute_difference_as_percent_of_the_mean_size": 50.3, "mean_absolute_difference_in_changes_between_members_as_percent_of_their_mean_size": 12.5}, "PBEsol against r²SCAN+rVV10": {"on_each_member's_sign": {"agree": 3, "disagree": 0}, "on_each_pair's_order": {"agree": 2, "disagree": 0, "too_close_to_tell": 1}, "mean_difference": -16.0, "mean_absolute_difference_as_percent_of_the_mean_size": 58.0, "mean_absolute_difference_in_changes_between_members_as_percent_of_their_mean_size": 16.3}, "LDA against r²SCAN+rVV10": {"on_each_member's_sign": {"agree": 3, "disagree": 0}, "on_each_pair's_order": {"agree": 3, "disagree": 0}, "mean_difference": -4.9, "mean_absolute_difference_as_percent_of_the_mean_size": 17.8, "mean_absolute_difference_in_changes_between_members_as_percent_of_their_mean_size": 7.5}, "HSE06 against r²SCAN+rVV10": {"on_each_member's_sign": {"agree": 3, "disagree": 0}, "on_each_pair's_order": {"agree": 2, "disagree": 0, "too_close_to_tell": 1}, "mean_difference": -21.8, "mean_absolute_difference_as_percent_of_the_mean_size": 79.2, "mean_absolute_difference_in_changes_between_members_as_percent_of_their_mean_size": 51.3}}}, {"quantity": "the tetragonal (P4₂/nmc) phase's energy over that of the polar phase in the film's named orientation, in meV per formula unit", "methods_and_checks": ["DFT, from structures that the learned potential PET-MAD proposed. Each semilocal functional has its own relaxations, and any other method is a single point on those of r²SCAN+rVV10. A film is a bulk cell, strained from its own composition's stress-free polar phase. This phase takes its lowest orientation on that plane in r²SCAN+rVV10, while the polar one that it's set against isn't turned. The other methods mostly keep that orientation, which needn't be their lowest. The nearest checks against measurements follow, for r²SCAN+rVV10. The tetragonal phase's energy over the monoclinic's at 0 K, against the heats of that change in hot HfO2 and ZrO2: 28% too high on 2 values (mark 30%); the change is 98% off. This missed our marks. Whether the dopants with which one lab found a high remanent polarisation (Y, La, Sr, Ba, Nd, Sm and Er) favour polar over monoclinic HfO2, at 6.25%, more than those with a low one (Al, Ga, In, Mg, Co and Ni): 42 of 42 pairs go the right way. This met our marks. The order within either group wasn't tested. Which way HfO2's phases move with more Y, Sr, Ba, Mg or Ce, against experiment: 5 of 6 go the right way. This met our marks. The wrong one is Mg's."], "members": [{"member": "Hf0.5Zr0.5O2", "r²SCAN+rVV10": 42.2, "r²SCAN": 44.6, "PBEsol": 41.0, "LDA": 31.9, "HSE06": 43.5}, {"member": "HfO2", "note": "Its own record lists a doubt. Of the Hf and Zr that could have eight bonds in the tetragonal cell, fewer keep them in r²SCAN (37%) than in r²SCAN+rVV10 (88%). So that cell has distorted there, and part of the difference between the functionals is one of structure.", "r²SCAN+rVV10": 64.5, "PBEsol": 60.4, "LDA": 56.2, "HSE06": 60.6}, {"member": "ZrO2", "r²SCAN+rVV10": 21.0, "r²SCAN": 24.3, "PBEsol": 22.0, "LDA": 9.7, "HSE06": 26.7}]}, {"quantity": "the best-oriented polar phase's energy over that of the polar phase in the film's named orientation, in meV per formula unit", "methods_and_checks": ["DFT, from structures that the learned potential PET-MAD proposed. Each semilocal functional has its own relaxations, and any other method is a single point on those of r²SCAN+rVV10. A film is a bulk cell, strained from its own composition's stress-free polar phase. This phase takes its lowest orientation on that plane in r²SCAN+rVV10, while the polar one that it's set against isn't turned. The other methods mostly keep that orientation, which needn't be their lowest. The nearest checks against measurements follow, for r²SCAN+rVV10. The tetragonal phase's energy over the monoclinic's at 0 K, against the heats of that change in hot HfO2 and ZrO2: 28% too high on 2 values (mark 30%); the change is 98% off. This missed our marks. Whether the dopants with which one lab found a high remanent polarisation (Y, La, Sr, Ba, Nd, Sm and Er) favour polar over monoclinic HfO2, at 6.25%, more than those with a low one (Al, Ga, In, Mg, Co and Ni): 42 of 42 pairs go the right way. This met our marks. The order within either group wasn't tested. Which way HfO2's phases move with more Y, Sr, Ba, Mg or Ce, against experiment: 5 of 6 go the right way. This met our marks. The wrong one is Mg's."], "members": [{"member": "Hf0.5Zr0.5O2", "r²SCAN+rVV10": 0.0, "r²SCAN": 0.0, "PBEsol": 0.0, "LDA": 0.0, "HSE06": 0.0}, {"member": "HfO2", "r²SCAN+rVV10": 0.0, "r²SCAN": 0.0, "PBEsol": 0.0, "LDA": 0.0, "HSE06": 0.0}, {"member": "ZrO2", "r²SCAN+rVV10": 0.0, "r²SCAN": 0.0, "PBEsol": 0.0, "LDA": 0.0, "HSE06": 0.0}], "agreement": {"margin": 2.0, "all methods": {"on_each_member's_sign": {"agree": 0, "disagree": 0, "too_close_to_tell": 3}, "on_each_pair's_order": {"agree": 0, "disagree": 0, "too_close_to_tell": 3}}, "r²SCAN against r²SCAN+rVV10": {"on_each_member's_sign": {"agree": 0, "disagree": 0, "too_close_to_tell": 3}, "on_each_pair's_order": {"agree": 0, "disagree": 0, "too_close_to_tell": 3}, "mean_difference": 0.0, "mean_absolute_difference_as_percent_of_the_mean_size": null, "mean_absolute_difference_in_changes_between_members_as_percent_of_their_mean_size": null}, "PBEsol against r²SCAN+rVV10": {"on_each_member's_sign": {"agree": 0, "disagree": 0, "too_close_to_tell": 3}, "on_each_pair's_order": {"agree": 0, "disagree": 0, "too_close_to_tell": 3}, "mean_difference": 0.0, "mean_absolute_difference_as_percent_of_the_mean_size": null, "mean_absolute_difference_in_changes_between_members_as_percent_of_their_mean_size": null}, "LDA against r²SCAN+rVV10": {"on_each_member's_sign": {"agree": 0, "disagree": 0, "too_close_to_tell": 3}, "on_each_pair's_order": {"agree": 0, "disagree": 0, "too_close_to_tell": 3}, "mean_difference": 0.0, "mean_absolute_difference_as_percent_of_the_mean_size": null, "mean_absolute_difference_in_changes_between_members_as_percent_of_their_mean_size": null}, "HSE06 against r²SCAN+rVV10": {"on_each_member's_sign": {"agree": 0, "disagree": 0, "too_close_to_tell": 3}, "on_each_pair's_order": {"agree": 0, "disagree": 0, "too_close_to_tell": 3}, "mean_difference": 0.0, "mean_absolute_difference_as_percent_of_the_mean_size": null, "mean_absolute_difference_in_changes_between_members_as_percent_of_their_mean_size": null}}}, {"quantity": "the polar phase's gap, in eV", "methods_and_checks": ["DFT, from structures that the learned potential PET-MAD proposed. Each semilocal functional has its own relaxations, and any other method is a single point on those of r²SCAN+rVV10. A film is a bulk cell, strained from its own composition's stress-free polar phase. The gap counts a defect's level. The nearest checks against measurements follow. The HSE06 gap, against a film of Hf0.5Zr0.5O2: 6% too high on 1 value (mark 10%). This met our marks."], "members": [{"member": "Hf0.5Zr0.5O2", "r²SCAN+rVV10": 3.96, "r²SCAN": 4.03, "PBEsol": 3.56, "LDA": 3.53, "HSE06": 5.11}, {"member": "HfO2", "r²SCAN+rVV10": 4.04, "r²SCAN": 4.13, "PBEsol": 3.64, "LDA": 3.59, "HSE06": 5.21}, {"member": "ZrO2", "r²SCAN+rVV10": 3.88, "r²SCAN": 3.95, "PBEsol": 3.49, "LDA": 3.46, "HSE06": 5.02}], "agreement": {"margin": 0.03, "all methods": {"on_each_member's_sign": {"agree": 3, "disagree": 0}, "on_each_pair's_order": {"agree": 3, "disagree": 0}}, "r²SCAN against r²SCAN+rVV10": {"on_each_member's_sign": {"agree": 3, "disagree": 0}, "on_each_pair's_order": {"agree": 3, "disagree": 0}, "mean_difference": 0.0767, "mean_absolute_difference_as_percent_of_the_mean_size": 1.9, "mean_absolute_difference_in_changes_between_members_as_percent_of_their_mean_size": 12.5}, "PBEsol against r²SCAN+rVV10": {"on_each_member's_sign": {"agree": 3, "disagree": 0}, "on_each_pair's_order": {"agree": 3, "disagree": 0}, "mean_difference": -0.397, "mean_absolute_difference_as_percent_of_the_mean_size": 10.0, "mean_absolute_difference_in_changes_between_members_as_percent_of_their_mean_size": 6.3}, "LDA against r²SCAN+rVV10": {"on_each_member's_sign": {"agree": 3, "disagree": 0}, "on_each_pair's_order": {"agree": 3, "disagree": 0}, "mean_difference": -0.433, "mean_absolute_difference_as_percent_of_the_mean_size": 10.9, "mean_absolute_difference_in_changes_between_members_as_percent_of_their_mean_size": 18.8}, "HSE06 against r²SCAN+rVV10": {"on_each_member's_sign": {"agree": 3, "disagree": 0}, "on_each_pair's_order": {"agree": 3, "disagree": 0}, "mean_difference": 1.15, "mean_absolute_difference_as_percent_of_the_mean_size": 29.1, "mean_absolute_difference_in_changes_between_members_as_percent_of_their_mean_size": 18.8}}}, {"quantity": "the barrier to uniform reversal by the tetragonal structure, in meV per formula unit", "methods_and_checks": ["DFT, from structures that the learned potential PET-MAD proposed. Each semilocal functional has its own relaxations, and any other method is a single point on those of r²SCAN+rVV10. A film is a bulk cell, strained from its own composition's stress-free polar phase. A barrier is its top over the starting state, so it leaves out the larger climb from any lower structure on the way. Barriers have no measured values. The nearest checks against measurements follow, for r²SCAN+rVV10. The steepest slope of a uniform reversal's energy against its polarisation, on the route where it's least, against the coercive fields along c of (111) HfO2 films with Ce, Y or Zr: 7.7 times as large on 5 values (mark 50%). This missed our marks. Films switch by nuclei and moving walls."], "members": [{"member": "Hf0.5Zr0.5O2", "r²SCAN+rVV10": 49.6, "r²SCAN": 49.7, "PBEsol": 48.0, "LDA": 45.3, "HSE06": 47.5}, {"member": "HfO2", "r²SCAN+rVV10": 69.0, "r²SCAN": 69.6, "PBEsol": 64.7, "LDA": 62.8, "HSE06": 64.3}, {"member": "ZrO2", "r²SCAN+rVV10": 32.8, "r²SCAN": 32.0, "PBEsol": 32.4, "LDA": 29.5, "HSE06": 31.5}], "agreement": {"margin": 2.0, "all methods": {"on_each_member's_sign": {"agree": 3, "disagree": 0}, "on_each_pair's_order": {"agree": 3, "disagree": 0}}, "r²SCAN against r²SCAN+rVV10": {"on_each_member's_sign": {"agree": 3, "disagree": 0}, "on_each_pair's_order": {"agree": 3, "disagree": 0}, "mean_difference": -0.0333, "mean_absolute_difference_as_percent_of_the_mean_size": 1.0, "mean_absolute_difference_in_changes_between_members_as_percent_of_their_mean_size": 3.9}, "PBEsol against r²SCAN+rVV10": {"on_each_member's_sign": {"agree": 3, "disagree": 0}, "on_each_pair's_order": {"agree": 3, "disagree": 0}, "mean_difference": -2.1, "mean_absolute_difference_as_percent_of_the_mean_size": 4.2, "mean_absolute_difference_in_changes_between_members_as_percent_of_their_mean_size": 10.8}, "LDA against r²SCAN+rVV10": {"on_each_member's_sign": {"agree": 3, "disagree": 0}, "on_each_pair's_order": {"agree": 3, "disagree": 0}, "mean_difference": -4.6, "mean_absolute_difference_as_percent_of_the_mean_size": 9.1, "mean_absolute_difference_in_changes_between_members_as_percent_of_their_mean_size": 8.0}, "HSE06 against r²SCAN+rVV10": {"on_each_member's_sign": {"agree": 3, "disagree": 0}, "on_each_pair's_order": {"agree": 3, "disagree": 0}, "mean_difference": -2.7, "mean_absolute_difference_as_percent_of_the_mean_size": 5.4, "mean_absolute_difference_in_changes_between_members_as_percent_of_their_mean_size": 9.4}}}, {"quantity": "the barrier to uniform reversal across the cation planes, in meV per formula unit", "methods_and_checks": ["DFT, from structures that the learned potential PET-MAD proposed. Each semilocal functional has its own relaxations, and any other method is a single point on those of r²SCAN+rVV10. A film is a bulk cell, strained from its own composition's stress-free polar phase. A barrier is its top over the starting state, so it leaves out the larger climb from any lower structure on the way. Barriers have no measured values. The nearest checks against measurements follow, for r²SCAN+rVV10. The steepest slope of a uniform reversal's energy against its polarisation, on the route where it's least, against the coercive fields along c of (111) HfO2 films with Ce, Y or Zr: 7.7 times as large on 5 values (mark 50%). This missed our marks. Films switch by nuclei and moving walls."], "members": [{"member": "Hf0.5Zr0.5O2", "r²SCAN+rVV10": 152.3, "r²SCAN": 164.2, "PBEsol": 154.6, "LDA": 152.2, "HSE06": 181.4}, {"member": "HfO2", "r²SCAN+rVV10": 167.9, "r²SCAN": 180.2, "PBEsol": 169.5, "LDA": 167.2, "HSE06": 196.7}, {"member": "ZrO2", "r²SCAN+rVV10": 134.0, "r²SCAN": 146.0, "PBEsol": 138.3, "LDA": 136.0, "HSE06": 165.7}], "agreement": {"margin": 2.0, "all methods": {"on_each_member's_sign": {"agree": 3, "disagree": 0}, "on_each_pair's_order": {"agree": 3, "disagree": 0}}, "r²SCAN against r²SCAN+rVV10": {"on_each_member's_sign": {"agree": 3, "disagree": 0}, "on_each_pair's_order": {"agree": 3, "disagree": 0}, "mean_difference": 12.1, "mean_absolute_difference_as_percent_of_the_mean_size": 8.0, "mean_absolute_difference_in_changes_between_members_as_percent_of_their_mean_size": 1.2}, "PBEsol against r²SCAN+rVV10": {"on_each_member's_sign": {"agree": 3, "disagree": 0}, "on_each_pair's_order": {"agree": 3, "disagree": 0}, "mean_difference": 2.73, "mean_absolute_difference_as_percent_of_the_mean_size": 1.8, "mean_absolute_difference_in_changes_between_members_as_percent_of_their_mean_size": 8.0}, "LDA against r²SCAN+rVV10": {"on_each_member's_sign": {"agree": 3, "disagree": 0}, "on_each_pair's_order": {"agree": 3, "disagree": 0}, "mean_difference": 0.4, "mean_absolute_difference_as_percent_of_the_mean_size": 0.6, "mean_absolute_difference_in_changes_between_members_as_percent_of_their_mean_size": 8.0}, "HSE06 against r²SCAN+rVV10": {"on_each_member's_sign": {"agree": 3, "disagree": 0}, "on_each_pair's_order": {"agree": 3, "disagree": 0}, "mean_difference": 29.9, "mean_absolute_difference_as_percent_of_the_mean_size": 19.7, "mean_absolute_difference_in_changes_between_members_as_percent_of_their_mean_size": 8.6}}}, {"quantity": "the barrier on the lowest free path found, in meV per formula unit", "methods_and_checks": ["DFT, from structures that the learned potential PET-MAD proposed. Each semilocal functional has its own relaxations, and any other method is a single point on those of r²SCAN+rVV10. A film is a bulk cell, strained from its own composition's stress-free polar phase. A barrier is its top over the starting state, so it leaves out the larger climb from any lower structure on the way. On a free path the rows of atoms needn't reverse in step, so its barrier depends on the cell's size. The main method is r²SCAN+rVV10. The other methods have only the saddle that is highest in the main one. Barriers have no measured values. The nearest checks against measurements follow, for r²SCAN+rVV10. The steepest slope of a uniform reversal's energy against its polarisation, on the route where it's least, against the coercive fields along c of (111) HfO2 films with Ce, Y or Zr: 7.7 times as large on 5 values (mark 50%). This missed our marks. Films switch by nuclei and moving walls."], "members": [{"member": "Hf0.5Zr0.5O2", "r²SCAN+rVV10": 37.3, "r²SCAN": 36.8, "PBEsol": 33.4, "LDA": 36.3, "HSE06": 38.5}, {"member": "HfO2", "note": "Its own record lists a doubt. In PET-MAD the free path passes through a structure 47 meV per formula unit below both polar states. The barrier that is given counts from the start, and the climb out of that structure is larger.", "r²SCAN+rVV10": 35.8, "r²SCAN": 35.4, "PBEsol": 32.1, "LDA": 34.9, "HSE06": 37.0}, {"member": "ZrO2", "r²SCAN+rVV10": 28.0, "r²SCAN": 28.3, "PBEsol": 28.2, "LDA": 23.2, "HSE06": 28.3}], "agreement": {"margin": 2.0, "all methods": {"on_each_member's_sign": {"agree": 3, "disagree": 0}, "on_each_pair's_order": {"agree": 2, "disagree": 0, "too_close_to_tell": 1}}, "r²SCAN against r²SCAN+rVV10": {"on_each_member's_sign": {"agree": 3, "disagree": 0}, "on_each_pair's_order": {"agree": 2, "disagree": 0, "too_close_to_tell": 1}, "mean_difference": -0.2, "mean_absolute_difference_as_percent_of_the_mean_size": 1.2, "mean_absolute_difference_in_changes_between_members_as_percent_of_their_mean_size": 8.6}, "PBEsol against r²SCAN+rVV10": {"on_each_member's_sign": {"agree": 3, "disagree": 0}, "on_each_pair's_order": {"agree": 2, "disagree": 0, "too_close_to_tell": 1}, "mean_difference": -2.47, "mean_absolute_difference_as_percent_of_the_mean_size": 7.7, "mean_absolute_difference_in_changes_between_members_as_percent_of_their_mean_size": 44.1}, "LDA against r²SCAN+rVV10": {"on_each_member's_sign": {"agree": 3, "disagree": 0}, "on_each_pair's_order": {"agree": 2, "disagree": 0, "too_close_to_tell": 1}, "mean_difference": -2.23, "mean_absolute_difference_as_percent_of_the_mean_size": 6.6, "mean_absolute_difference_in_changes_between_members_as_percent_of_their_mean_size": 41.9}, "HSE06 against r²SCAN+rVV10": {"on_each_member's_sign": {"agree": 3, "disagree": 0}, "on_each_pair's_order": {"agree": 2, "disagree": 0, "too_close_to_tell": 1}, "mean_difference": 0.9, "mean_absolute_difference_as_percent_of_the_mean_size": 2.7, "mean_absolute_difference_in_changes_between_members_as_percent_of_their_mean_size": 9.7}}}, {"quantity": "the polarisation that reverses by the tetragonal structure, in μC/cm²", "methods_and_checks": ["DFT, from structures that the learned potential PET-MAD proposed. Each semilocal functional has its own relaxations, and any other method is a single point on those of r²SCAN+rVV10. A film is a bulk cell, strained from its own composition's stress-free polar phase. The nearest checks against measurements follow, for r²SCAN+rVV10. The polarisation by the tetragonal route, against spontaneous ones inferred from Y-doped HfO2 films: 12% off on 3 values (mark 20%). This met our marks. That polarisation, against √3 times the remanent one of (111) HfO2 films with Ce, Y or Zr: 2.1 times as large on 5 values (mark 20%); the changes are 46% off; 2 of 2 go the right way. This missed our marks. A remanent value counts only the part of a film that is polar and switches."], "members": [{"member": "Hf0.5Zr0.5O2", "r²SCAN+rVV10": 48.9, "r²SCAN": 47.2, "PBEsol": 49.6, "LDA": 51.3}, {"member": "HfO2", "r²SCAN+rVV10": 49.5, "r²SCAN": 47.9, "PBEsol": 50.0, "LDA": 52.1}, {"member": "ZrO2", "r²SCAN+rVV10": 48.6, "r²SCAN": 46.8, "PBEsol": 49.4, "LDA": 51.0}], "agreement": {"margin": 0.3, "all methods": {"on_each_member's_sign": {"agree": 3, "disagree": 0}, "on_each_pair's_order": {"agree": 2, "disagree": 0, "too_close_to_tell": 1}}, "r²SCAN against r²SCAN+rVV10": {"on_each_member's_sign": {"agree": 3, "disagree": 0}, "on_each_pair's_order": {"agree": 2, "disagree": 0, "too_close_to_tell": 1}, "mean_difference": -1.7, "mean_absolute_difference_as_percent_of_the_mean_size": 3.5, "mean_absolute_difference_in_changes_between_members_as_percent_of_their_mean_size": 22.2}, "PBEsol against r²SCAN+rVV10": {"on_each_member's_sign": {"agree": 3, "disagree": 0}, "on_each_pair's_order": {"agree": 2, "disagree": 0, "too_close_to_tell": 1}, "mean_difference": 0.667, "mean_absolute_difference_as_percent_of_the_mean_size": 1.4, "mean_absolute_difference_in_changes_between_members_as_percent_of_their_mean_size": 33.3}, "LDA against r²SCAN+rVV10": {"on_each_member's_sign": {"agree": 3, "disagree": 0}, "on_each_pair's_order": {"agree": 2, "disagree": 0, "too_close_to_tell": 1}, "mean_difference": 2.47, "mean_absolute_difference_as_percent_of_the_mean_size": 5.0, "mean_absolute_difference_in_changes_between_members_as_percent_of_their_mean_size": 22.2}}}, {"quantity": "the polarisation that reverses across the cation planes, in μC/cm²", "methods_and_checks": ["DFT, from structures that the learned potential PET-MAD proposed. Each semilocal functional has its own relaxations, and any other method is a single point on those of r²SCAN+rVV10. A film is a bulk cell, strained from its own composition's stress-free polar phase. The nearest checks against measurements follow, for r²SCAN+rVV10. The polarisation by the tetragonal route, against spontaneous ones inferred from Y-doped HfO2 films: 12% off on 3 values (mark 20%). This met our marks. That polarisation, against √3 times the remanent one of (111) HfO2 films with Ce, Y or Zr: 2.1 times as large on 5 values (mark 20%); the changes are 46% off; 2 of 2 go the right way. This missed our marks. A remanent value counts only the part of a film that is polar and switches."], "members": [{"member": "Hf0.5Zr0.5O2", "r²SCAN+rVV10": 66.0, "r²SCAN": 67.1, "PBEsol": 65.7, "LDA": 65.8}, {"member": "HfO2", "r²SCAN+rVV10": 66.5, "r²SCAN": 67.6, "PBEsol": 66.3, "LDA": 66.1}, {"member": "ZrO2", "r²SCAN+rVV10": 65.3, "r²SCAN": 66.5, "PBEsol": 65.2, "LDA": 65.4}], "agreement": {"margin": 0.3, "all methods": {"on_each_member's_sign": {"agree": 3, "disagree": 0}, "on_each_pair's_order": {"agree": 2, "disagree": 0, "too_close_to_tell": 1}}, "r²SCAN against r²SCAN+rVV10": {"on_each_member's_sign": {"agree": 3, "disagree": 0}, "on_each_pair's_order": {"agree": 3, "disagree": 0}, "mean_difference": 1.13, "mean_absolute_difference_as_percent_of_the_mean_size": 1.7, "mean_absolute_difference_in_changes_between_members_as_percent_of_their_mean_size": 8.3}, "PBEsol against r²SCAN+rVV10": {"on_each_member's_sign": {"agree": 3, "disagree": 0}, "on_each_pair's_order": {"agree": 3, "disagree": 0}, "mean_difference": -0.2, "mean_absolute_difference_as_percent_of_the_mean_size": 0.3, "mean_absolute_difference_in_changes_between_members_as_percent_of_their_mean_size": 16.7}, "LDA against r²SCAN+rVV10": {"on_each_member's_sign": {"agree": 3, "disagree": 0}, "on_each_pair's_order": {"agree": 2, "disagree": 0, "too_close_to_tell": 1}, "mean_difference": -0.167, "mean_absolute_difference_as_percent_of_the_mean_size": 0.4, "mean_absolute_difference_in_changes_between_members_as_percent_of_their_mean_size": 41.7}}}]}